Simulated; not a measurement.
{"formula": "RbScPo2", "space_group": "R-3m", "property": "spin–orbit splittings at the band edges", "method": {"name": "r²SCAN with spin–orbit coupling", "program": "dft", "known_error": "In our tests on 11 semiconductors with no atom heavier than tellurium, r²SCAN's split-off energies were typically 5% under the measured ones (in Carrier and Wei, arXiv:cond-mat/0403409), while its gaps are usually too narrow, and its spin splittings have had only one test against measurement (Sakano et al., arXiv:1205.3005)."}, "notes": ["The bands, and so the gap, were made self-consistent with spin–orbit coupling, with no atom moved.", "The crystal has an inversion, which with time reversal keeps every level twofold, so no band's spins are split.", "Coordinates of k are in the reciprocal axes of the conventional cell.", "The remaining notes are on the crystal's structure and ground state.", "Nearly all the compounds of Po from which the hull is built are copies of like elements' compounds, so a missing competing phase is likelier than usual.", "The ground state's two gaps alone don't show whether spin–orbit coupling has inverted the bands.", "Without spin–orbit coupling, the gap in r²SCAN+rVV10 of a compound of Pb, Bi or Po can be far wider than the real one, as it is in PbTe and Bi₂Te₃.", "With spin–orbit coupling a gap in r²SCAN+rVV10 is usually too narrow, unless the bands are inverted, so it needn't be nearer the real one than the gap without."], "caution": "Some of these results are doubtful; see the notes after them.", "structure": {"cell": {"a": 4.409, "c": 25.734}, "sites": [["Rb", "3a", 0, 0, 0], ["Sc", "3b", 0, 0, 0.5], ["Po", "6c", 0, 0, 0.2313]], "relaxed_in": "r²SCAN+rVV10", "starting_structure": "a calculated one, made by putting other elements into a structure from the Materials Project or the Crystallography Open Database, with its cell estimated from like compounds, by learned potentials and a fit to DFT's volumes"}, "values": {"r²SCAN_gap_without_the_coupling_eV": 0.93, "r²SCAN_gap_with_the_coupling_eV": 0.13, "valence_top_at": "Γ", "conduction_bottom_at": "zone-boundary point k = (0, 0.5, 1)", "valence_spin_splitting_meV": 0, "valence_spin_splitting_coefficient_α_eV_Å": 0, "conduction_spin_splitting_meV": 0, "conduction_spin_splitting_coefficient_α_eV_Å": 0}, "ground_state": {"method": "r²SCAN+rVV10", "program": "dft", "energy_above_hull_meV_per_atom": 0, "magnetic_order": "none"}, "notes_on_the_results": {"notes": ["In so narrow a gap the coupling may have inverted the bands, which this calculation doesn't check.", "Without the coupling, the valence edge at Γ has three levels within 628 meV. With it, the second pair of levels there lies 480 meV lower than the first, and the third 2.03 eV lower. The closest fit to one threefold level has a split-off energy of 1.71 eV. That doesn't count as a value, since levels so far apart may be unrelated, and fit by chance.", "Without the coupling, the conduction edge isn't a threefold level that lies clear of the other bands, so it gets no split-off energy."]}, "run_times": {"this_property": ["r²SCAN single point, 2 runs (4 atoms): 5 s (64 k-points) and 6 s (338 k-points) on 4 vCPUs.", "r²SCAN single point with band energies, 2 runs (4 atoms, 196 k-points): 6 s (bands at 8 k-points) and 13 s (bands at 99 k-points) on 4 vCPUs (Intel Xeon).", "r²SCAN+SOC single point with band energies (4 atoms, 108 k-points, with a search for the band edges over many further k-points): 15 s on 16 vCPUs (AMD EPYC).", "Together these used 6.0 vCPU-minutes."]}}